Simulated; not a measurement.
{"formula": "BaGaBi", "space_group": "P3m1", "property": "effective masses", "method": {"name": "r²SCAN+rVV10 without spin–orbit coupling or phonons, as the bare bands' conductivity masses, averaged over each edge's carriers at 300 K", "program": "The DFT code and BoltzTraP2 26.3.1", "known_error": "In our tests on two lead chalcogenides, of whose gaps spin–orbit coupling takes much, masses without it were about four times the measured ones or more."}, "notes": ["A carrier's mass is the harmonic mean over directions.", "The distance to the next band is the least at one k-point, among the states within 0.1 eV of the edge.", "Coordinates of k are in the reciprocal axes of the conventional cell.", "The remaining notes are on the crystal's structure and ground state.", "Without spin–orbit coupling, the gap in r²SCAN+rVV10 of a compound of Pb, Bi or Po can be far wider than the real one, as it is in PbTe and Bi₂Te₃.", "With spin–orbit coupling a gap in r²SCAN+rVV10 is usually too narrow, so it needn't be nearer the real one than the gap without."], "caution": "Some of these results are doubtful; see the notes after them.", "structure": {"cell": {"a": 4.673, "c": 5.29}, "sites": [["Ba", "1a", 0, 0, 0], ["Ga", "1b", "1/3", "2/3", 0.3515], ["Bi", "1c", "2/3", "1/3", 0.558]], "relaxed_in": "r²SCAN+rVV10", "starting_structure": "a calculated one from the Alexandria database"}, "values": {"electron_mass_mₑ": 0.31, "electron_masses_by_direction_mₑ": {"in the ab plane": 0.26, "along c": 0.5}, "electron_density_of_states_mass_mₑ": 0.3, "effective_density_of_conduction_states_at_300_K_per_cm3": 4.2e+18, "conduction_bottom_at": "Γ", "distance_to_the_next_conduction_band_eV": 1.79, "hole_mass_mₑ": 0.29, "hole_masses_by_direction_mₑ": {"in the ab plane": 0.24, "along c": 0.49}, "hole_density_of_states_mass_mₑ": 1.7, "effective_density_of_valence_states_at_300_K_per_cm3": 5.7e+19, "valence_top_at": "near k = (0.14, 0.02, 0.3)", "distance_to_the_next_valence_band_eV": 1.02}, "ground_state": {"method": "r²SCAN+rVV10", "program": "dft", "energy_above_hull_meV_per_atom": 59, "magnetic_order": "none"}, "notes_on_the_results": {"notes": ["Spin–orbit coupling, which is left out, takes much of HSE06's gap, so the real masses may be far from these, and even several times lighter.", "Spin–orbit coupling may invert these bands, which would make these masses false."]}, "run_times": {"this_property": ["r²SCAN+rVV10 single point with band energies, 6 runs (3 atoms, 288 k-points): from 7 s (bands at 72 k-points) to 15 s (bands at 320 k-points) on 4 vCPUs (AMD EPYC), summing to 68 s.", "BoltzTraP2, band interpolation and Boltzmann transport (3 atoms, 2 bands, 540 irreducible k-points): 11 s on 4 vCPUs (AMD EPYC).", "Together these used 5.3 vCPU-minutes."]}}